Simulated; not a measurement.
{"formula": "Ra2Cu2VF12", "space_group": "P-1", "property": "Bader charges", "method": {"name": "r²SCAN+U (U = 3 eV on Cu and 1 eV on V), with Bader's analysis of the density", "program": "our DFT code", "known_error": "In our tests on over 100 crystals, our DFT code's and VASP's mean charges of an element differed by 0.01 e in the median, and by about 0.3 e at most, in perchlorates, where our DFT code's match a calculation with all the electrons."}, "notes": ["Sites are numbered by element in the order of the structure's list, and are given only where an element's atoms differ by 0.05 e or more.", "A Bader charge is not an oxidation state: in a salt it's usually smaller, and in an alloy it also counts how the atoms share the space.", "Our own script averages the atoms' charges, and gives any maximum of the density on a bond between two like atoms of a non-metal or metalloid to those atoms.", "The values leave out spin–orbit coupling.", "The remaining notes are on the crystal's structure and ground state.", "Nearly all the compounds of Ra from which the hull is built are copies of like elements' compounds, so a missing competing phase is likelier than usual.", "In our tests on five chlorides and bromides, the gap in r²SCAN with a U was up to 1.5 eV too narrow. We have tested no fluoride, whose gap may be several eV too narrow.", "r²SCAN+U can choose the wrong magnetic order, or give one to a crystal that really has none."], "caution": "The crystal's structure or ground state is in some doubt; see the notes after the results.", "values": {"mean_charges_e": {"Ra": 1.81, "Cu": 1.43, "V": 2.45, "F": -0.74}, "charges_of_unlike_sites_e": {"F1": -0.66, "F2": -0.72, "F3": -0.79, "F4": -0.78, "F5": -0.72, "F6": -0.78}, "mean_basin_volumes_Å3": {"Ra": 27.0, "Cu": 8.8, "V": 6.4, "F": 13.5}}, "structure": {"cell": {"a": 5.381, "b": 7.169, "c": 7.438, "alpha": 65.15, "beta": 69.61, "gamma": 71.9}, "sites": [["Ra", "2i", 0.2213, 0.2881, 0.286], ["Cu", "2i", 0.45, 0.7134, 0.3319], ["V", "1a", 0, 0, 0], ["F", "2i", 0.0424, 0.7431, 0.9964], ["F", "2i", 0.0951, 0.8852, 0.2522], ["F", "2i", 0.2364, 0.4561, 0.5573], ["F", "2i", 0.3254, 0.8455, 0.5282], ["F", "2i", 0.3613, 1.0085, 0.8612], ["F", "2i", 0.4585, 0.4095, 0.8646]], "relaxed_in": "r²SCAN+U (U = 3 eV on Cu and 1 eV on V)", "starting_structure": "a guess, made by putting other elements into another crystal's structure, with its cell estimated from like compounds, by learned potentials and a fit to DFT's volumes"}, "ground_state": {"method": "r²SCAN+U", "program": "our DFT code", "energy_above_hull_meV_per_atom": 2, "magnetic_order": "ferrimagnetic", "kind_of_order_is_decided_in_this_method": false}, "notes_on_the_results": {"notes": ["The remaining notes are on the crystal's structure and ground state.", "The magnetic order is undecided, since the lowest states are too close to rank with confidence."]}, "run_times": {"this_property": ["Our DFT code, r²SCAN+U single point with Bader charges (17 atoms, 192 k-points, spin-polarised): 3.4 min on 16 vCPUs (Intel Xeon)."]}}